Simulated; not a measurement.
{"formula": "Mg3Al7Si4O22", "space_group": "Amm2", "property": "refractive index and optical absorption", "method": {"name": "r²SCAN by independent particles, moved to HSE06's gap, without excitons, local fields, phonons or spin–orbit coupling", "program": "dft", "known_error": "We have no test on magnets, and in our tests on 54 other crystals with direct gaps over 1.2 eV, it missed the refractive index measured below the gap by 3% on average."}, "notes": ["The onsets share the error of HSE06's gap. We have no test on such magnets, and in our tests on 44 magnetic insulators of 3d metals HSE06 missed the measured gap by 0.7 eV on average.", "Coordinates of k are in the reciprocal axes of the conventional cell.", "The remaining notes are on the crystal's structure and ground state.", "Where the moments lie on non-metals, the gap in r²SCAN can be far narrower than a hybrid functional's.", "r²SCAN can choose the wrong magnetic order, or give one to a crystal that really has none."], "caution": "Some of these results are doubtful; see the notes after them.", "structure": {"cell": {"a": 6.723, "b": 16.095, "c": 13.717}, "sites": [["Mg", "2a", 0, 0, 0], ["Mg", "2b", 0.5, 0, 0.295], ["Mg", "4d", 0, 0.121, 0.5083], ["Mg", "4e", 0.5, 0.1188, 0.7777], ["Al", "4d", 0, 0.1847, 0.3127], ["Al", "4d", 0, 0.1863, 0.0055], ["Al", "4e", 0.5, 0.187, 0.2844], ["Al", "8f", 0.2484, 0.2126, 0.6485], ["Al", "8f", 0.2498, 0.0963, 0.1477], ["Si", "2a", 0, 0, 0.3051], ["Si", "2b", 0.5, 0, 0.9898], ["Si", "4d", 0, 0.0973, 0.795], ["Si", "4e", 0.5, 0.0986, 0.4989], ["Si", "4e", 0.5, 0.1798, 0.9757], ["O", "2a", 0, 0, 0.5516], ["O", "2a", 0, 0, 0.7689], ["O", "2b", 0.5, 0, 0.5204], ["O", "2b", 0.5, 0, 0.7393], ["O", "4c", 0.1973, 0, 0.2336], ["O", "4c", 0.3001, 0, 0.0566], ["O", "4d", 0, 0.0836, 0.3662], ["O", "4d", 0, 0.0985, 0.1002], ["O", "4d", 0, 0.0998, 0.9148], ["O", "4d", 0, 0.2293, 0.604], ["O", "4d", 0, 0.2355, 0.4192], ["O", "4e", 0.5, 0.084, 0.9252], ["O", "4e", 0.5, 0.0952, 0.1909], ["O", "4e", 0.5, 0.1033, 0.3783], ["O", "4e", 0.5, 0.2251, 0.6901], ["O", "4e", 0.5, 0.2331, 0.8793], ["O", "8f", 0.1982, 0.1406, 0.7501], ["O", "8f", 0.2166, 0.1844, 0.2386], ["O", "8f", 0.2999, 0.1803, 0.0449], ["O", "8f", 0.3019, 0.1414, 0.5455]], "relaxed_in": "r²SCAN", "starting_structure": "a calculated one from the Alexandria database"}, "values": {"refractive_index_at_long_wavelengths": 1.61, "electronic_permittivity": 2.58, "refractive_index_at_589_nm": 1.62, "refractive_index_at_589_nm_by_polarisation": {"along a": 1.61, "along b": 1.62, "along c": 1.62}, "birefringence_at_long_wavelengths": 0.011, "birefringence_at_589_nm": 0.012, "abbe_number": 81, "onset_of_direct_absorption_at_1_per_μm_eV": 5.35, "onset_above_band_gap_eV": 2.22, "onset_of_direct_absorption_at_10_per_μm_eV": 8.74, "direct_absorption_at_589_nm_per_μm": 0, "efficiency_of_an_ideal_solar_cell_0.5_μm_thick_by_direct_absorption_percent": 0.2}, "ground_state": {"method": "r²SCAN", "program": "dft", "energy_above_hull_meV_per_atom": 52, "magnetic_order": "ferromagnetic", "kind_of_order_is_decided_in_this_method": false}, "notes_on_the_results": {"notes": ["Every transition is moved up by 1.71 eV, which makes the least direct gap 3.13 eV, as in HSE06. That is also its band gap.", "The transition across r²SCAN's least direct gap, at the zone-boundary point k = (0.5, 0, 0), is forbidden or nearly so: its Kane energy 2|p|²/m is under 0.01 eV. No transition at that point up to 3.0 eV higher has a mean Kane energy of 1 eV.", "Direct absorption that is under 1 per μm, but can still matter in a thick piece, begins at the least direct gap of 3.13 eV.", "Some polarisation reaches 1 per μm at 4.98 eV, and each has done so by 7.12 eV. But they don't all reach it at once until 7.82 eV. By axis, it is first reached at 5.35 eV along a, 4.98 eV along b and 7.12 eV along c.", "Sunlight (AM1.5G) offers 1.2 mA/cm² above the band gap of 3.13 eV, of which a film 500 nm thick on a mirror, with no reflection at its front, absorbs 0.1. With only the radiative loss of a perfect absorber with that gap, a film's efficiency would be 0.2%. That is as uncertain as the absorption near the edge.", "The shift exceeds the gap that it corrects, so the strength of the absorption near the edge is uncertain. Where that absorption is strong, the index is uncertain too, even at long wavelengths. In a magnet one shift for all transitions is crude, and those within an ion's own shell, which colour many such crystals, are missing.", "The remaining notes are on the crystal's structure and ground state.", "The magnetic order is undecided, since the lowest states are too close to rank with confidence.", "The gap depends on the order: in r²SCAN and on the same k-points, another state, with opposed spins and no net moment, has a gap that is 0.06 eV wider."]}, "run_times": {"this_property": ["HSE06 single point with band energies (72 atoms, 12 k-points, bands at 4 k-points, spin-polarised): 2.7 min on 32 vCPUs (Intel Xeon).", "r²SCAN single point with independent-particle optics (72 atoms, 64 k-points, 377 bands, k·p interpolation between the k-points, spin-polarised): 5.1 min on 16 vCPUs (Intel Xeon).", "r²SCAN single point with independent-particle optics (72 atoms, 64 k-points, 1 k-point for the optics, 87 empty bands, spin-polarised): 2.4 min on 16 vCPUs (AMD EPYC).", "Together these used 3.4 vCPU-hours."]}}